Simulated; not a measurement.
{"formula": "Rb3AcNb2O8", "space_group": "P-3m1", "property": "phonon spectrum", "method": {"name": "harmonic phonons by finite displacements in r²SCAN", "program": "Our DFT code for the forces and phonopy 4.13 for the interpolation, with our own scripts for the force constants and sums", "known_error": "In our tests of r²SCAN, 11 of 136 crystals with a measured structure had an imaginary mode, and in 7 crystals whose lowest mode was at 20i to 73i cm⁻¹, VASP's lay within 9 cm⁻¹ of it."}, "notes": ["The force constants are from frozen waves at 4 distinct wavevectors, on a superlattice that is at least 12 Å across.", "The LO–TO splitting is from Born charges and ε∞ found by perturbation theory in our DFT code with r²SCAN.", "The optical frequencies at Γ are without the shift of the longitudinal modes.", "The zone's boundary is listed only where a wave doubles the cell.", "The dispersion's lines are in the reciprocal axes of the conventional cell, and run from Γ up to the wave that doubles the primitive cell. A point with * is interpolated, which is least sure for the lowest branches, and can make a real mode imaginary. At ζ = 0 the longitudinal modes have their shift for that direction.", "A negative frequency is an imaginary one.", "The vibrations are calculated without spin–orbit coupling, which can shift them with such heavy atoms.", "The remaining notes are on the crystal's structure and ground state.", "In a wide-gap oxide of Ti, V, Nb, Ta, Mo or W, the gap in r²SCAN is typically 0 to 15% below the measured edge of absorption, by our tests."], "caution": "Some of these results are doubtful; see the notes after them.", "structure": {"cell": {"a": 6.426, "c": 8.069}, "sites": [["Rb", "1a", 0, 0, 0], ["Rb", "2d", "1/3", "2/3", 0.3207], ["Ac", "1b", 0, 0, 0.5], ["Nb", "2d", "1/3", "2/3", 0.7731], ["O", "2d", "1/3", "2/3", 0.995], ["O", "6i", 0.1765, 0.8235, 0.6884]], "relaxed_in": "r²SCAN", "starting_structure": "a calculated one from the Alexandria database"}, "values": {"has_imaginary_modes": true, "most_imaginary_frequency_cm-1": -48, "most_imaginary_at": "A", "highest_frequency_cm-1": 911, "optical_frequencies_at_gamma_cm-1": [-31, -31, 30, 30, 32, 63, 63, 66, 70, 70, 74, 74, 76, 84, 105, 125, 125, 132, 132, 164, 170, 266, 266, 282, 282, 283, 283, 300, 305, 305, 319, 671, 671, 683, 683, 756, 828, 877, 884], "highest_longitudinal_frequency_at_gamma_cm-1": 910, "frequencies_at_zone_boundary_cm-1": {"A": [-48, -48, 21, 21, 33, 48, 48, 56, 66, 68, 68, 72, 72, 81, 91, 91, 92, 95, 95, 111, 143, 143, 168, 180, 261, 261, 285, 285, 287, 287, 301, 301, 308, 322, 672, 672, 682, 682, 812, 853, 875, 911], "L": [-22, 33, 40, 41, 48, 52, 54, 66, 67, 68, 68, 79, 95, 100, 100, 114, 120, 122, 122, 131, 132, 137, 143, 154, 250, 266, 268, 278, 285, 289, 299, 309, 309, 322, 673, 684, 693, 766, 768, 833, 880, 886], "M": [-20, -15, 10, 44, 47, 59, 60, 62, 68, 71, 72, 76, 77, 94, 96, 101, 111, 120, 132, 134, 138, 140, 148, 165, 252, 265, 267, 269, 285, 291, 303, 310, 315, 332, 673, 684, 687, 770, 779, 830, 875, 880]}, "dispersion_cm-1": {"(ζ, 0, 0)": {"ζ = 0": [-31, -25, 0, 0, 0, 30, 30, 32, 63, 64, 66, 70, 70, 74, 76, 84, 85, 105, 125, 125, 132, 164, 170, 174, 266, 273, 282, 282, 283, 283, 300, 305, 305, 319, 671, 683, 683, 756, 798, 828, 877, 884], "ζ = 1/4*": [-27, 15, 24, 32, 32, 50, 56, 56, 66, 68, 70, 76, 79, 81, 84, 91, 96, 101, 114, 128, 139, 147, 163, 175, 259, 269, 274, 276, 284, 296, 301, 304, 310, 323, 672, 683, 685, 761, 791, 829, 876, 882], "ζ = 1/2": [-20, -15, 10, 44, 47, 59, 60, 62, 68, 71, 72, 76, 77, 94, 96, 101, 111, 120, 132, 134, 138, 140, 148, 165, 252, 265, 267, 269, 285, 291, 303, 310, 315, 332, 673, 684, 687, 770, 779, 830, 875, 880]}, "(ζ, ζ, 0)": {"ζ = 0": [-31, -25, 0, 0, 0, 30, 30, 32, 63, 64, 66, 70, 70, 74, 76, 84, 85, 105, 125, 125, 132, 164, 170, 174, 266, 273, 282, 282, 283, 283, 300, 305, 305, 319, 671, 683, 683, 756, 798, 828, 877, 884], "ζ = 1/3*": [-23, 16, 16, 57, 57, 62, 65, 68, 68, 71, 71, 72, 82, 92, 92, 107, 121, 121, 126, 126, 134, 137, 158, 158, 254, 265, 265, 272, 273, 296, 296, 315, 315, 338, 679, 679, 688, 774, 774, 830, 877, 877], "ζ = 1/2": [-20, -15, 10, 44, 47, 59, 60, 62, 68, 71, 72, 76, 77, 94, 96, 101, 111, 120, 132, 134, 138, 140, 148, 165, 252, 265, 267, 269, 285, 291, 303, 310, 315, 332, 673, 684, 687, 770, 779, 830, 875, 880]}, "(0, 0, ζ)": {"ζ = 0": [-31, -31, 0, 0, 0, 30, 30, 32, 63, 63, 66, 70, 70, 74, 74, 82, 84, 108, 125, 125, 132, 132, 164, 200, 266, 266, 282, 282, 283, 283, 305, 305, 319, 320, 671, 671, 683, 683, 828, 834, 877, 910], "ζ = 1/4*": [-43, -43, 14, 14, 33, 36, 44, 44, 66, 66, 66, 71, 71, 76, 76, 83, 91, 107, 112, 112, 139, 139, 164, 192, 263, 263, 283, 283, 285, 285, 303, 303, 312, 322, 671, 671, 683, 683, 817, 846, 876, 910], "ζ = 1/2": [-48, -48, 21, 21, 33, 48, 48, 56, 66, 68, 68, 72, 72, 81, 91, 91, 92, 95, 95, 111, 143, 143, 168, 180, 261, 261, 285, 285, 287, 287, 301, 301, 308, 322, 672, 672, 682, 682, 812, 853, 875, 911]}}, "density_of_states": {"bin_width_cm-1": 50, "percent_of_modes": [9, 26, 15, 4, 0, 15, 9, 0, 0, 0, 0, 0, 0, 7, 1, 3, 3, 5, 0], "percent_imaginary": 2.7}, "mean_frequency_cm-1": null, "zero_point_energy_meV_per_atom": null, "vibrational_entropy_J_per_K_mol_atoms": null, "isochoric_heat_capacity_J_per_K_mol_atoms": null}, "ground_state": {"method": "r²SCAN", "program": "our DFT code", "energy_above_hull_meV_per_atom": 21, "magnetic_order": "none"}, "notes_on_the_results": {"notes": ["There are imaginary modes at 4 of the 4 wavevectors that were calculated. The lowest calculated mode is 48i cm⁻¹ at A. It has 64% of its kinetic energy on O and 31% on Rb. O moves furthest. So the crystal would distort at 0 K, unless zero-point motion prevents it. Heat can make such a structure stable, which harmonic phonons can't show.", "The sums over the modes don't count as values, since they need every mode to be real. With every imaginary mode, which is 2.7% of all, taken as a real one of the same size, the sums over the zone give a mean frequency of 264 cm⁻¹, a zero-point energy of 49.2 meV per atom, and at 298 K an entropy of 34.3 and a heat capacity of 20.8 J/(K·mol of atoms). The lowest gap in the spectrum runs from 200 to 250 cm⁻¹."]}, "run_times": {"this_property": ["Our DFT code, r²SCAN single point, 15 runs (14 atoms, 48 k-points): 26 s to 2.4 min each on 4 vCPUs (Intel Xeon), summing to 27 min.", "Our DFT code, r²SCAN single point, 34 runs (28 atoms, 24 k-points): 37 to 76 s each on 16 vCPUs (Intel Xeon), summing to 30 min.", "Our DFT code, r²SCAN DFPT permittivity and Born charges with their ground state (14 atoms, 36 k-points): 58 s on 16 vCPUs (Intel Xeon).", "phonopy, phonon spectrum and thermal properties from given force constants (14 atoms): 5 s on 4 vCPUs (AMD EPYC).", "phonopy, phonon density of states from given force constants (14 atoms): 4 s on 4 vCPUs (AMD EPYC).", "phonopy, phonon dispersion from given force constants (14 atoms): 2 s on 4 vCPUs (AMD EPYC).", "Together these used 10 vCPU-hours."]}}